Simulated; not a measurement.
{"formula": "Y3Ir2PtZn3", "space_group": "P-62m", "property": "orbital make-up of the electronic states", "method": {"name": "r²SCAN, with Löwdin's projections of the states", "program": "our DFT code", "known_error": "In our tests on 61 crystals, our DFT code and VASP agreed within 0.05 eV on a centre and 1 point on a share nine times in ten, but another choice of orbitals often changes a share by 10 to 60% of itself, and typically moves a centre by 0.1 eV, or by 0.3 for an early metal's d and 0.7 for a metal's p."}, "notes": ["Our DFT code projects the states on free atoms' orbitals, made orthogonal by Löwdin's method, and our own script averages over energy, so counts and shares are approximate.", "A shell's centre is the mean energy of the middle 80% of its filled states, over all its element's atoms, and its marks are the means around their 10% and 90% points. Its count includes its share of the bonds, so a formally empty shell has one too.", "In our tests against measurement (in arXiv:1505.05245 and arXiv:2007.11150), r²SCAN put the d states of Zn and Cd 1.6 to 3.2 eV too high.", "Energies are from the Fermi level, and states are counted down to −12 eV, or −17 for Y 4d and Zn 3d. A shell may have gaps between its marks, so its centre is a mean and needn't be a level. Weight in a distant band can pull a mark far out, and the centre too.", "Densities of states are of both spins, and are converged to about 5%, except beside narrow peaks and in dips. Those at the Fermi level are averaged over about 0.1 eV, so beside a steep edge they take in its tail.", "The rest of the states lies in shells that aren't named, such as most elements' outer s, or in no orbital, as between the atoms. Most metals' empty p shells aren't projected on, so their neighbours' counts and shares take in part of that weight.", "The d shell of Y is wide enough to take in part of the neighbours' states, so its weight in the filled states and at the Fermi level can be too high.", "These states are calculated without spin–orbit coupling, which would split Ir 5d and Pt 5d."], "structure": {"cell": {"a": 7.161, "c": 3.864}, "sites": [["Y", "3f", 0.4086, 0, 0], ["Ir", "2d", "1/3", "2/3", 0.5], ["Pt", "1a", 0, 0, 0], ["Zn", "3g", 0.7469, 0, 0.5]], "relaxed_in": "r²SCAN", "starting_structure": "a calculated one from the Open Quantum Materials Database"}, "values": {"filled_shells": {"Y 4d": {"electrons_per_atom": 2.2, "centre_eV": -2.82, "lower_mark_eV": -5.4, "upper_mark_eV": -0.5}, "Ir 5d": {"electrons_per_atom": 8.3, "centre_eV": -2.48, "lower_mark_eV": -3.7, "upper_mark_eV": -1.4}, "Pt 5d": {"electrons_per_atom": 9.3, "centre_eV": -3.48, "lower_mark_eV": -5.2, "upper_mark_eV": -2.3}, "Zn 3d": {"electrons_per_atom": 10.0, "centre_eV": -7.28, "lower_mark_eV": -7.5, "upper_mark_eV": -7.0}}, "states_at_the_fermi_level_per_eV_per_atom": 0.56, "mean_states_per_eV_per_atom_in_ranges_from_the_fermi_level": {"−1.5 to 0 eV": 0.42, "−0.3 to 0 eV": 0.49, "0 to 0.3 eV": 0.54, "0 to 1.5 eV": 0.58}, "shares_at_the_fermi_level_percent": {"Y 4d": 42, "Ir 5d": 15, "Pt 5d": 3, "Zn 3d": 1, "the rest": 39}, "states_at_the_fermi_level_per_eV_per_atom_of_its_element": {"Y 4d": 0.71, "Ir 5d": 0.39, "Pt 5d": 0.14, "Zn 3d": 0.01}}, "ground_state": {"method": "r²SCAN", "program": "our DFT code", "energy_above_hull_meV_per_atom": 13, "magnetic_order": "none"}, "notes_on_the_results": {"notes": ["Within 1.5 eV of the Fermi level the density of states, per eV and atom and averaged over about 0.1 eV, is highest (0.68) at +0.60 eV. Within 1.5 eV of the Fermi level it is lowest (0.22) at −0.55 eV."]}, "run_times": {"this_property": ["Our DFT code, r²SCAN single point with density of states (9 atoms, 324 k-points, 2,057-point k-mesh for the density of states): 23 s on 16 vCPUs (AMD EPYC)."]}}